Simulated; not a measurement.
{"formula": "Ca11Zn6Sb12", "space_group": "C2/m", "property": "Mössbauer parameters", "of": {"nucleus": "121Sb"}, "method": {"name": "r²SCAN+rVV10", "program": "dft", "known_error": "In our tests its isomer shifts missed 16 measured ones by 0.5 mm/s on average, and its quadrupole couplings missed 83 measured ones of various elements, three of them Sb's, by 10% in the median."}, "notes": ["The parameters are for atoms at rest. Velocities are for the γ ray of 37.13 keV. The coupling is eQVzz, for the ground level's tabulated quadrupole moment Q of −543 mb (Stone, IAEA, INDC(NDS)-0833, 2021). A site's number counts its element's sites in the structure's order.", "The isomer shift is against InSb, from the density at the nucleus by a straight line that is fitted to the measured shifts of 16 sites. In our tests that line put InSb itself at +0.47 mm/s, and not at zero. How well it ranks similar crystals hasn't been tested.", "Spin–orbit coupling is left out, which can move the gradients at and beside Sb. In our tests it moved some heavy elements' by next to nothing, and Bi's in Bi₂Se₃ by over half.", "Where the asymmetry is near 1, the signs and Vzz's axis say little.", "The remaining notes are on the crystal's structure and ground state.", "The ground state's band edges weren't searched for again with spin–orbit coupling, so its gap with that may be too wide. The ground state's two gaps alone don't show whether spin–orbit coupling has inverted the bands.", "With spin–orbit coupling a gap in r²SCAN+rVV10 is usually too narrow, unless the bands are inverted, so it needn't be nearer the real one than the gap without."], "caution": "The crystal's structure or ground state is in some doubt; see the notes after the results.", "structure": {"cell": {"a": 31.09, "b": 4.494, "c": 11.941, "beta": 109.8}, "sites": [["Ca", "2a", 0, 0, 0], ["Ca", "4i", 0.019, 0, 0.6801], ["Ca", "4i", 0.1151, 0, 0.5063], ["Ca", "4i", 0.1261, 0, 0.0181], ["Ca", "4i", 0.2006, 0, 0.342], ["Ca", "4i", 0.2789, 0, 0.1344], ["Zn", "4i", 0.2171, 0, 0.672], ["Zn", "4i", 0.4009, 0, 0.2571], ["Zn", "4i", 0.4537, 0, 0.7547], ["Sb", "4i", 0.0886, 0, 0.233], ["Sb", "4i", 0.1478, 0, 0.7828], ["Sb", "4i", 0.2946, 0, 0.863], ["Sb", "4i", 0.308, 0, 0.465], ["Sb", "4i", 0.4535, 0, 0.118], ["Sb", "4i", 0.4549, 0, 0.4993]], "relaxed_in": "r²SCAN+rVV10", "starting_structure": "a guess, made by putting other elements into another crystal's structure, and relaxing or resizing it with learned potentials"}, "values": {"sites": {"Sb1": {"isomer_shift_mm_per_s": 1.22, "quadrupole_coupling_mm_per_s": 8.72, "Vzz_1e21_V_per_m2": -19.9, "asymmetry": 0.36, "Vzz_axis": "at 89° to its shortest bond (to Zn)"}, "Sb2": {"isomer_shift_mm_per_s": 1.26, "quadrupole_coupling_mm_per_s": 7.58, "Vzz_1e21_V_per_m2": -17.3, "asymmetry": 0.16, "Vzz_axis": "at 80° to its shortest bond (to Zn)"}, "Sb3": {"isomer_shift_mm_per_s": 1.31, "quadrupole_coupling_mm_per_s": -7.22, "Vzz_1e21_V_per_m2": 16.5, "asymmetry": 0.46, "Vzz_axis": "towards a neighbouring Zn"}, "Sb4": {"isomer_shift_mm_per_s": 1.15, "quadrupole_coupling_mm_per_s": 7.58, "Vzz_1e21_V_per_m2": -17.3, "asymmetry": 0.43, "Vzz_axis": "at 89° to its shortest bond (to Zn)"}, "Sb5": {"isomer_shift_mm_per_s": 1.2, "quadrupole_coupling_mm_per_s": 7.73, "Vzz_1e21_V_per_m2": -17.6, "asymmetry": 0.7, "Vzz_axis": "along b"}, "Sb6": {"isomer_shift_mm_per_s": 0.53, "quadrupole_coupling_mm_per_s": -14.98, "Vzz_1e21_V_per_m2": 34.2, "asymmetry": 0.82, "Vzz_axis": "along a (towards a neighbouring Sb)"}}, "mean_isomer_shift_mm_per_s": 1.11}, "ground_state": {"method": "r²SCAN+rVV10", "program": "dft", "energy_above_hull_meV_per_atom": 0, "magnetic_order": "none"}, "notes_on_the_results": {"notes": ["By Löwdin's projections, Sb1's valence shell holds 1.66 s and 4.33 p electrons, of which the p orbital along the axis of Vzz holds 1.53 electrons, and the two across it 1.40 each on average; Sb5's valence shell holds 1.64 s and 4.32 p electrons, of which the p orbital along the axis of Vzz holds 1.50 electrons, and the two across it 1.41 each on average; Sb6's valence shell holds 1.62 s and 4.00 p electrons, of which the p orbital along the axis of Vzz holds 1.03 electrons, and the two across it 1.49 each on average. These counts move charge from anions to cations, so they compare only between sites with like neighbours, and to about 0.03 electron. In our tests such counts followed large changes of a gradient, but not always those of about 10%. In a few test crystals an s electron was worth about −19 mm/s of shift, and a p electron +1.", "The remaining notes are on the crystal's structure and ground state.", "In r²SCAN+rVV10, a gap as narrow as this crystal's is often half the real one, or less."]}, "run_times": {"this_property": ["r²SCAN+rVV10 single point with electric field gradients (29 atoms, 48 k-points): 57 s on 16 vCPUs (Intel Xeon).", "r²SCAN+rVV10 single point (29 atoms, 48 k-points): 71 s on 16 vCPUs (Intel Xeon).", "Together these used 34 vCPU-minutes."]}}